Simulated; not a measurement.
{"material": "amorphous SiO₂/largely crystalline HfO₂ with an oxide layer of 75% Al and 25% Ba", "family": "dipole layers between amorphous silica and largely crystalline hafnia", "design": {"dopant": "Ba", "codopant": "Al", "share": 75}, "added_cations_1e14_per_cm2": {"Al": 5.44, "Ba": 1.81}, "method": "Learned potentials made this structure. NEP89 quenched the two films, and PET-MAD relaxed them, and then, with every mass set to 25 u, melted the middle of the stack at 5000 K, held it at 3200 K for 4.5 ps, cooled it to 1400 K in 9 ps and then to 100 K, and relaxed it. r²SCAN at 500 eV (PAW, Γ point, dipole correction) then relaxed it for up to 12 steps, towards 0.12 eV/Å. Atoms tagged 0 stayed where the potentials put them, and those tagged 2 moved as one body. The undoped stacks' and crystalline oxides' values were calculated beforehand in the DFT code, with the same PAW files. A threshold shift is the vacuum step of a blank, which is the same stack with a layer of HfO₂, less this stack's.", "check_against_measurements": "This method missed its check: for six elements, differences between mean shifts were 0.32 V off, where 0.25 was allowed and predicting no change gives 0.44. That supports a large change's direction, and not its size. The other quantities are unchecked. Measured with Al alone, in other stacks: +40 mV for each 10¹⁴/cm² (Suarez-Segovia et al., IEEE Electron Device Letters), and +0.12 V for 0.56 nm of its oxide (Zheng et al., IEEE Transactions on Electron Devices, 2022). No measured shift was compared for Ba.", "limits": "There is no silicon channel, gate metal or fixed charge, and the layer was put at the interface by hand. The potentials have no explicit long-range electrostatics. PET-MAD's energies favour large dipoles more than r²SCAN's do, so it probably exaggerates differences between layers. The slab's free faces can set its gap. The melt's height is fixed by an assumed volume for each oxide, which the added thickness mostly repeats.", "note": "This is one small glass. Its step scatters from glass to glass by 0.6 to 1.2 V, depending on the layer, so only the mean of many is a prediction. A state's shares are as the DFT code divides it among the atoms, and another division would give other shares.", "zero_of_the_shifts": "The blank only adds HfO₂ to HfO₂, which should shift nothing, yet its vacuum step lies 0.26 ± 0.05 V from that of the stack with no layer, for an unknown cause. So the zero of these shifts is unsure by about that much, and those from the blank were mostly more negative than the measured ones.", "threshold_shift_of_all_cells_V": {"mean": -0.43, "standard_error": 0.08, "cells": 127, "mean_from_the_stack_with_no_layer": -0.165}, "r2SCAN": {"vacuum_step_hafnia_less_silica_eV": -0.926, "slab_gap_eV": 4.068, "highest_filled_state_shares": {"O": 0.96, "Si": 0.0, "Hf": 0.04, "Al": 0.0, "Ba": 0.0}, "lowest_empty_state_shares": {"O": 0.47, "Si": 0.0, "Hf": 0.49, "Al": 0.02, "Ba": 0.02}, "threshold_shift_V": -0.719, "largest_force_left_eV_per_angstrom": 0.106, "dopants": {"Al": {"effective_coordination_number": 4.04, "oxygen_bond_angstrom": 1.773, "share_of_its_oxygens_on_Si": 0.25, "share_of_its_oxygens_on_Hf": 0.75}, "Ba": {"effective_coordination_number": 6.56, "oxygen_bond_angstrom": 2.823, "share_of_its_oxygens_on_Si": 0.53, "share_of_its_oxygens_on_Hf": 0.6}}, "Si_O_Si_bridges": 44, "oxygens_on_one_Si": 8, "O_O_bonds": 0}, "structure_from_the_learned_potentials": {"cell_angstrom": [10.5, 10.5, 28.0], "elements": "O Si Si O O Si Si O O Si O O Si O O O O O Si O O O O O O O O O Si O O Si O O O Si Si O O O Si O O O Si O O Si O O Si Si Si O Si O O O O Si O O Si Si Si O Si Si O O O O O O Hf O Hf Hf O O O O Hf Hf O Hf O O O O O O Hf Hf O O Hf Hf O O Hf O O Hf Hf O O O O Hf Hf O O Hf O O Hf O O O O O Hf O O Hf O Hf O Hf O O O O Hf O O O Hf O O O O Hf O O O Al O Al O O O O O Al Al Ba Al O Ba O Al", "tags": "0111010000010110100011110101010100000000111101111010001110010101110110011122112221212211122212112211221222211112112111221212121112222212112211211111111111111111111", "positions_angstrom": [[0.079, 10.281, 7.371], [8.194, 3.034, 11.239], [7.003, 5.621, 10.42], [1.036, 3.874, 9.588], [1.404, 2.57, 7.167], [6.452, 3.127, 8.798], [5.028, 10.358, 6.736], [2.867, 2.865, 5.057], [10.083, 4.404, 7.391], [9.795, 4.608, 5.78], [2.537, 8.238, 8.14], [7.596, 2.51, 9.813], [1.362, 2.436, 5.546], [8.679, 8.591, 11.943], [4.533, 0.11, 10.692], [9.0, 10.304, 5.212], [7.887, 6.92, 10.016], [5.268, 10.115, 8.315], [1.043, 3.939, 7.967], [8.203, 4.44, 5.428], [8.86, 9.21, 9.203], [5.688, 6.154, 11.214], [0.505, 5.44, 11.834], [1.07, 9.462, 9.719], [4.459, 1.349, 6.432], [8.414, 7.274, 14.37], [0.972, 0.906, 5.156], [4.4, 8.042, 9.977], [0.024, 10.211, 5.734], [7.827, 4.651, 11.408], [4.045, 9.175, 6.202], [4.004, 1.594, 10.187], [6.815, 3.069, 7.211], [0.403, 8.743, 5.212], [2.076, 5.134, 7.572], [9.358, 0.05, 8.424], [3.682, 5.298, 7.794], [0.218, 3.483, 5.019], [10.279, 6.094, 5.33], [7.656, 1.917, 5.093], [4.279, 6.509, 10.51], [1.558, 7.825, 12.677], [9.816, 3.127, 11.39], [4.232, 2.428, 11.523], [0.621, 7.326, 5.953], [3.988, 5.443, 9.346], [7.672, 2.321, 12.553], [5.191, 9.443, 9.795], [6.647, 9.245, 10.443], [2.228, 7.192, 5.742], [8.224, 8.693, 13.535], [4.264, 2.882, 5.903], [7.805, 0.562, 5.957], [8.265, 0.832, 7.502], [1.063, 0.5, 10.267], [5.059, 2.306, 9.13], [6.526, 4.73, 9.149], [6.435, 10.212, 5.953], [4.238, 3.925, 7.161], [1.492, 6.716, 11.526], [4.31, 6.599, 7.041], [1.024, 7.02, 10.005], [3.308, 7.849, 6.751], [0.694, 3.938, 11.174], [1.088, 8.101, 8.806], [10.141, 0.997, 9.539], [7.058, 3.302, 5.64], [8.063, 8.483, 10.433], [3.065, 6.235, 11.524], [5.545, 3.432, 5.024], [0.199, 7.421, 7.537], [1.012, 0.625, 11.877], [9.185, 7.233, 19.365], [6.712, 2.031, 18.371], [4.054, 3.781, 21.455], [0.172, 3.784, 22.93], [8.364, 9.012, 18.92], [4.949, 5.608, 18.853], [5.469, 5.536, 20.972], [2.94, 5.531, 21.167], [2.614, 0.28, 22.978], [1.795, 3.306, 12.142], [6.717, 2.03, 22.556], [2.101, 6.161, 16.738], [8.191, 5.532, 21.168], [6.718, 9.03, 22.556], [1.698, 7.499, 15.41], [0.419, 2.528, 14.48], [9.358, 5.967, 16.951], [7.863, 7.28, 22.979], [5.423, 3.784, 22.928], [5.467, 2.034, 20.97], [4.674, 4.972, 15.161], [1.469, 9.029, 22.557], [8.29, 3.27, 16.611], [9.381, 3.825, 19.238], [1.468, 5.53, 22.558], [4.055, 7.281, 21.457], [2.942, 1.767, 14.023], [3.719, 8.786, 17.183], [1.468, 2.03, 22.556], [0.172, 0.284, 22.929], [3.783, 0.171, 19.177], [9.306, 3.781, 21.456], [9.304, 7.283, 21.456], [0.172, 7.286, 22.932], [0.218, 2.035, 20.972], [9.996, 1.295, 16.897], [2.596, 4.557, 15.318], [10.225, 10.065, 16.062], [10.258, 5.614, 18.71], [2.941, 9.03, 21.168], [6.743, 5.311, 15.443], [7.836, 6.972, 16.254], [7.864, 0.28, 22.978], [1.005, 4.466, 17.36], [1.556, 3.016, 16.023], [4.263, 3.756, 19.192], [2.613, 7.278, 22.98], [2.94, 2.033, 21.166], [4.036, 5.925, 17.048], [8.19, 9.032, 21.168], [4.761, 1.946, 18.164], [2.614, 3.78, 22.981], [1.447, 9.765, 17.368], [9.304, 0.282, 21.454], [9.018, 0.326, 19.266], [8.716, 2.174, 18.268], [4.688, 3.868, 13.615], [4.053, 0.282, 21.455], [5.422, 0.285, 22.928], [0.219, 5.536, 20.973], [8.19, 2.032, 21.166], [5.422, 7.284, 22.931], [2.96, 10.408, 16.043], [0.219, 9.034, 20.972], [1.278, 10.472, 14.804], [5.224, 3.453, 16.61], [6.719, 5.53, 22.557], [5.469, 9.034, 20.973], [3.985, 7.346, 19.367], [6.58, 8.958, 13.475], [7.864, 3.78, 22.98], [2.662, 8.924, 18.877], [9.018, 9.819, 14.389], [6.091, 8.156, 15.988], [5.018, 0.393, 16.61], [5.433, 9.263, 17.21], [8.915, 8.731, 16.98], [2.671, 7.857, 14.021], [2.446, 1.31, 9.743], [4.239, 6.825, 14.201], [2.834, 1.788, 16.915], [6.527, 8.933, 18.474], [1.398, 6.975, 18.433], [3.348, 3.071, 12.858], [6.839, 4.137, 16.875], [8.937, 4.202, 14.095], [5.286, 8.251, 14.43], [3.801, 9.287, 14.391], [5.716, 1.042, 13.328], [6.725, 5.551, 17.992], [1.287, 1.269, 13.485]]}, "structure_after_r2SCAN": {"cell_angstrom": [10.5, 10.5, 28.0], "elements": "O Si Si O O Si Si O O Si O O Si O O O O O Si O O O O O O O O O Si O O Si O O O Si Si O O O Si O O O Si O O Si O O Si Si Si O Si O O O O Si O O Si Si Si O Si Si O O O O O O Hf O Hf Hf O O O O Hf Hf O Hf O O O O O O Hf Hf O O Hf Hf O O Hf O O Hf Hf O O O O Hf Hf O O Hf O O Hf O O O O O Hf O O Hf O Hf O Hf O O O O Hf O O O Hf O O O O Hf O O O Al O Al O O O O O Al Al Ba Al O Ba O Al", "tags": "0111010000010110100011110101010100000000111101111010001110010101110110011122112221212211122212112211221222211112112111221212121112222212112211211111111111111111111", "positions_angstrom": [[0.079, 10.281, 7.371], [8.11, 3.108, 11.243], [6.938, 5.662, 10.352], [1.03, 3.856, 9.578], [1.404, 2.57, 7.167], [6.388, 3.125, 8.793], [5.028, 10.358, 6.736], [2.867, 2.865, 5.057], [10.083, 4.404, 7.391], [9.795, 4.608, 5.78], [2.537, 8.238, 8.14], [7.504, 2.529, 9.846], [1.362, 2.436, 5.546], [8.502, 8.676, 11.908], [4.371, 0.033, 10.64], [9.0, 10.304, 5.212], [7.781, 6.976, 9.938], [5.268, 10.115, 8.315], [1.043, 3.939, 7.967], [8.203, 4.44, 5.428], [8.862, 9.206, 9.181], [5.632, 6.115, 11.216], [0.458, 5.378, 11.788], [1.05, 9.445, 9.704], [4.459, 1.349, 6.432], [7.924, 7.577, 14.28], [0.972, 0.906, 5.156], [4.386, 7.999, 9.956], [0.024, 10.211, 5.734], [7.857, 4.754, 11.311], [4.045, 9.175, 6.202], [3.959, 1.552, 10.207], [6.815, 3.069, 7.211], [0.403, 8.743, 5.212], [2.076, 5.134, 7.572], [9.358, 0.05, 8.424], [3.682, 5.298, 7.794], [0.218, 3.483, 5.019], [10.279, 6.094, 5.33], [7.656, 1.917, 5.093], [4.222, 6.487, 10.514], [1.281, 7.881, 12.442], [9.727, 3.081, 11.307], [4.206, 2.325, 11.578], [0.621, 7.326, 5.953], [3.955, 5.412, 9.351], [7.557, 2.575, 12.621], [5.123, 9.43, 9.775], [6.599, 9.309, 10.345], [2.228, 7.192, 5.742], [7.803, 8.947, 13.384], [4.264, 2.882, 5.903], [7.805, 0.562, 5.957], [8.265, 0.832, 7.502], [1.026, 0.494, 10.229], [4.998, 2.308, 9.147], [6.465, 4.741, 9.105], [6.435, 10.212, 5.953], [4.238, 3.925, 7.161], [1.388, 6.678, 11.42], [4.31, 6.599, 7.041], [0.953, 6.946, 9.898], [3.308, 7.849, 6.751], [0.6, 3.883, 11.132], [1.076, 8.099, 8.784], [10.127, 1.015, 9.497], [7.058, 3.302, 5.64], [7.984, 8.53, 10.373], [2.966, 6.24, 11.479], [5.545, 3.432, 5.024], [0.199, 7.421, 7.537], [0.871, 0.618, 11.814], [8.555, 7.557, 19.049], [6.183, 2.441, 18.132], [3.362, 4.12, 21.136], [-0.52, 4.123, 22.611], [7.786, 9.337, 18.635], [4.398, 5.947, 18.562], [4.777, 5.875, 20.654], [2.248, 5.87, 20.848], [1.922, 0.619, 22.659], [1.649, 3.14, 12.104], [6.026, 2.369, 22.237], [1.567, 6.402, 16.492], [7.499, 5.87, 20.849], [6.026, 9.368, 22.237], [1.226, 7.724, 15.153], [0.073, 2.844, 14.241], [8.808, 6.256, 16.656], [7.171, 7.618, 22.661], [4.731, 4.123, 22.609], [4.775, 2.373, 20.651], [4.142, 5.25, 14.949], [0.777, 9.368, 22.238], [7.703, 3.491, 16.256], [8.726, 4.194, 18.942], [0.776, 5.869, 22.239], [3.363, 7.62, 21.138], [2.668, 1.772, 14.015], [3.2, 9.157, 16.893], [0.776, 2.369, 22.237], [-0.519, 0.623, 22.61], [3.215, 0.516, 18.917], [8.614, 4.12, 21.137], [8.613, 7.622, 21.137], [-0.52, 7.624, 22.613], [-0.474, 2.374, 20.653], [9.687, 1.793, 16.686], [2.085, 4.762, 15.2], [9.75, 10.475, 15.877], [9.692, 5.963, 18.436], [2.249, 9.369, 20.849], [6.206, 5.654, 15.246], [7.234, 7.309, 16.151], [7.172, 0.619, 22.659], [0.412, 4.761, 17.184], [0.932, 3.23, 15.966], [3.63, 4.12, 18.909], [1.921, 7.617, 22.661], [2.248, 2.372, 20.848], [3.515, 6.297, 16.773], [7.498, 9.37, 20.849], [4.207, 2.293, 17.99], [1.922, 4.119, 22.662], [0.907, 10.093, 17.083], [8.612, 0.621, 21.136], [8.394, 0.68, 18.929], [8.181, 2.538, 17.994], [4.382, 3.976, 13.553], [3.362, 0.621, 21.136], [4.73, 0.624, 22.61], [-0.473, 5.874, 20.654], [7.498, 2.371, 20.847], [4.73, 7.623, 22.612], [2.514, 10.792, 15.685], [-0.473, 9.373, 20.653], [0.75, 10.778, 14.587], [4.688, 3.791, 16.423], [6.027, 5.869, 22.238], [4.777, 9.373, 20.654], [3.368, 7.655, 19.06], [6.183, 9.227, 13.152], [7.172, 4.119, 22.661], [2.104, 9.26, 18.544], [8.455, 10.185, 14.222], [5.602, 8.567, 15.64], [4.596, 0.731, 16.401], [4.907, 9.557, 16.916], [8.421, 9.12, 16.744], [2.269, 8.1, 13.83], [2.392, 1.334, 9.734], [3.832, 7.088, 13.942], [2.347, 2.091, 16.747], [5.991, 8.972, 18.118], [0.818, 7.294, 18.144], [3.224, 2.964, 12.818], [6.314, 4.444, 16.632], [8.66, 4.766, 13.992], [4.849, 8.548, 14.068], [3.345, 9.538, 14.138], [5.859, 1.43, 13.889], [6.207, 5.865, 17.758], [0.969, 1.584, 13.268]]}, "run_times": ["melt and quench of 2 cells with the learned potential PET-MAD, 64 runs (163 atoms): 2,420 to 5,878 s each on 4 vCPUs (AMD EPYC, Intel Xeon).", "r²SCAN relaxation, 127 runs (163 atoms): 106 to 1,000 s each on 16 vCPUs (AMD EPYC, Intel Xeon).", "HSE06 single point, 4 runs (163 atoms): 404 to 1,352 s each on 16 vCPUs (AMD EPYC, Intel Xeon)."]}